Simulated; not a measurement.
{"material": "CaZr₀.₂₅Sn₀.₇₅O₃/SrTiO₃ on SrTiO₃(001)", "family": "junctions of perovskite oxides", "design": {"substrate": "SrTiO3", "face": "001", "first": "CaZr0.25Sn0.75O3", "second": "SrTiO3"}, "junction": "CaZr₀.₂₅Sn₀.₇₅O₃/SrTiO₃ on SrTiO₃(001)", "structure": "perovskite", "substrate": "SrTiO₃", "face": "(001)", "method": {"program": "dft", "version": "0.2.0 for most permittivities and relaxations of superlattices", "settings": "PAW at 520 eV. Each layer is relaxed in r²SCAN as a strained bulk crystal. Its band edges are those of a dielectric-dependent hybrid, which is PBE0 with its share of exact exchange set once to the inverse of the layer's electronic permittivity in r²SCAN. r²SCAN adds the shifts from a finer k-mesh and from spin–orbit coupling. The potentials at the atoms of an r²SCAN superlattice line up the two layers, whose middles are held while the interfaces relax, and the barriers are the mean of its two interfaces'."}, "check_against_measurements": {"summary": "The barrier for holes was compared with five measured junctions (Schafranek et al., 2011; Treske et al., 2015; Baniecki et al., 2017; Kim et al., 2019; Hoffmann et al., 2026), which are too few for a verdict. Two of the five are photoemission values that their authors think 0.3 and 0.4 eV too small, and two more junctions were left out since laboratories disagree. Its mean error was 0.58 eV in a value, more than the measured values' mean size of 0.34 eV, and 0.43 eV in a change between two junctions, which beats predicting no change (0.73 eV) only through one of the five. Two barriers calculated as 1.1 eV were measured as 0.16 and 0.30 eV, and one calculated as −0.54 eV as 0.15 eV. HSE06, which hadn't been chosen beforehand, did better on the same five, with 0.37 eV in a value and 0.16 eV in a change. The barrier for electrons did worse than predicting no change, with a mean error of 1.2 eV on six junctions, whose values were derived from valence offsets and gaps, or from tunnelling fits that their authors call underestimates (Kim et al., 2017 and 2019; Cho et al., 2021). Alloys and the gaps are unchecked.", "properties": {"barrier for holes": {"bar": "missed, with too few cases, an error in a change of 0.43 eV, against a bar of 0.35 and 0.73 for predicting no change, and an error in a value of 0.58 eV, against a bar of 0.17", "least_change_taken_as_resolved": "0.75 eV"}}, "failed": {"barrier for electrons": "an error in a change of 0.83 eV, against a bar of 0.13 and 0.27 for predicting no change"}}, "warnings": "An alloy is one small ordered cell, the interfaces are undoped, and the atoms don't vibrate. Whether a layer could be grown, or would relax its strain, separate or take another structure, is untested. Each bulk layer keeps a centre of inversion, so a ferroelectric is calculated unpolarised. The superlattice's free planes can polarise. In five junctions with a titanate, barring their moves in the plane changed the r²SCAN line-up by up to 0.05 eV. Relaxed in the DFT code's r²SCAN, eleven alloys' lattice constants lay from 0.1% below to 0.8% above the interpolated ones, so an alloy's strains can be out by that much. Two B cations in equal amounts are in rock-salt order, whose gap may be far from a random alloy's. The layers share an AO plane at one interface and a BO₂ plane at the other, and the barriers are the mean of the two. Those planes leave no charge even where the cations' valences differ, so any electron gas is left out.", "definitions": "The barrier for electrons is the second layer's conduction edge less the first's, and that for holes is the first's valence edge less the second's. Of the four methods, the last is the result, and the only one that the check against measurements speaks of. The substrate only sets the lattice in the plane. Strain is positive under tension, against a lattice that in an alloy is interpolated linearly between calculated ones.", "barriers_from_the_first_layer_into_the_second_eV": {"r²SCAN": {"electrons": -1.449, "holes": -0.448}, "HSE06": {"electrons": -1.265, "holes": -0.536}, "dielectric-dependent hybrid": {"electrons": -1.515, "holes": -0.98}, "that hybrid with spin–orbit coupling": {"electrons": -1.528, "holes": -0.982}}, "calculated_alignment": "straddling (type I)", "layers": [{"material": "CaZr₀.₂₅Sn₀.₇₅O₃", "is_an_ordered_model_of_an_alloy": true, "strains_along_the_cell_vectors_in_the_plane_percent": [-1.57, -1.57], "principal_strains_in_the_plane_percent": [-1.57, -1.57], "strain_along_the_growth_percent": 1.13, "mean_bonds_A": {"Zr–O": 2.076, "Sn–O": 2.053}, "mean_B_O_B_angles_degrees": {"in the plane": 145.8, "across the plane": 147.5}, "electronic_permittivity_r2scan": 3.95, "share_of_exact_exchange": 0.253, "orbitals_of_the_edges_r2scan": {"valence": {"O 2p": 0.987, "Ca 3p": 0.005}, "conduction": {"O 2s": 0.246, "O 2p": 0.199, "Zr 5s": 0.029, "Zr 4d": 0.007, "Sn 5s": 0.365, "Ca 3s": 0.007, "Ca 4s": 0.144}}, "gap_eV": {"r²SCAN": 4.202, "HSE06": 5.185, "dielectric-dependent hybrid": 5.952, "that hybrid with spin–orbit coupling": 5.956}, "structure_before_relaxing_A": {"symbols": ["O", "O", "O", "O", "O", "O", "O", "O", "O", "O", "O", "O", "Zr", "Sn", "Sn", "Sn", "Ca", "Ca", "Ca", "Ca"], "cell": [[5.524, 0.0, 0.0], [0.0, 5.524, 0.0], [0.0, 0.0, 8.012624]], "positions": [[1.2429, 1.5191, -0.200305], [4.0049, 1.2429, 0.200305], [1.5191, 4.2811, -0.200305], [4.2811, 4.0049, 0.200305], [0.276215, 0.0, 2.003156], [2.485785, 2.762, 2.003156], [1.2429, 1.5191, 4.206617], [4.0049, 1.2429, 3.806007], [1.5191, 4.2811, 4.206617], [4.2811, 4.0049, 3.806007], [-0.276215, 0.0, 6.009468], [3.038215, 2.762, 6.009468], [0.0, 0.0, 0.0], [2.762, 2.762, 0.0], [0.0, 0.0, 4.006312], [2.762, 2.762, 4.006312], [2.762, 0.0, 2.003156], [0.0, 2.762, 2.003156], [2.762, 0.0, 6.009468], [0.0, 2.762, 6.009468]]}, "structure_after_relaxing_A": {"symbols": ["O", "O", "O", "O", "O", "O", "O", "O", "O", "O", "O", "O", "Zr", "Sn", "Sn", "Sn", "Ca", "Ca", "Ca", "Ca"], "cell": [[5.524, 0.0, 0.0], [0.0, 5.524, 0.0], [-0.015199, 0.036453, 8.026466]], "positions": [[1.075027, 1.729304, 7.60059], [3.816188, 1.086813, 0.411022], [1.692613, 4.473639, 7.615444], [4.433774, 3.831149, 0.425877], [0.534642, 0.198021, 2.02678], [2.191703, 2.9688, 2.015213], [1.087215, 1.678256, 4.455439], [3.848197, 1.122155, 3.565087], [1.660604, 4.438298, 4.461379], [4.421586, 3.882196, 3.571027], [4.974159, -0.161569, 5.999686], [3.317098, 2.591652, 6.011253], [-0.0, 0.0, -0.0], [2.762, 2.762, -0.0], [-0.0076, 0.018226, 4.013233], [2.7544, 2.780226, 4.013233], [2.812979, -0.25984, 2.013002], [-0.072751, 2.510789, 2.029083], [2.695822, 0.296293, 6.013464], [0.057552, 3.049664, 5.997384]]}}, {"material": "SrTiO₃", "is_an_ordered_model_of_an_alloy": false, "strains_along_the_cell_vectors_in_the_plane_percent": [0.0, 0.0], "principal_strains_in_the_plane_percent": [0.0, 0.0], "strain_along_the_growth_percent": -0.07, "mean_bonds_A": {"Ti–O": 1.955}, "mean_B_O_B_angles_degrees": {"in the plane": 174.8, "across the plane": 172.7}, "electronic_permittivity_r2scan": 5.65, "share_of_exact_exchange": 0.177, "orbitals_of_the_edges_r2scan": {"valence": {"O 2p": 0.995, "Ti 3d": 0.005}, "conduction": {"Ti 3d": 1.0}}, "gap_eV": {"r²SCAN": 2.306, "HSE06": 3.384, "dielectric-dependent hybrid": 3.457, "that hybrid with spin–orbit coupling": 3.447}, "structure_before_relaxing_A": {"symbols": ["O", "O", "O", "O", "O", "O", "O", "O", "O", "O", "O", "O", "Ti", "Ti", "Ti", "Ti", "Sr", "Sr", "Sr", "Sr"], "cell": [[5.524, 0.0, 0.0], [0.0, 5.524, 0.0], [0.0, 0.0, 7.812]], "positions": [[1.2429, 1.5191, -0.195303], [4.0049, 1.2429, 0.195303], [1.5191, 4.2811, -0.195303], [4.2811, 4.0049, 0.195303], [0.276196, 0.0, 1.953], [2.485804, 2.762, 1.953], [1.2429, 1.5191, 4.101303], [4.0049, 1.2429, 3.710697], [1.5191, 4.2811, 4.101303], [4.2811, 4.0049, 3.710697], [-0.276196, 0.0, 5.859], [3.038196, 2.762, 5.859], [0.0, 0.0, 0.0], [2.762, 2.762, 0.0], [0.0, 0.0, 3.906], [2.762, 2.762, 3.906], [2.762, 0.0, 1.953], [0.0, 2.762, 1.953], [2.762, 0.0, 5.859], [0.0, 2.762, 5.859]]}, "structure_after_relaxing_A": {"symbols": ["O", "O", "O", "O", "O", "O", "O", "O", "O", "O", "O", "O", "Ti", "Ti", "Ti", "Ti", "Sr", "Sr", "Sr", "Sr"], "cell": [[5.524, 0.0, 0.0], [0.0, 5.524, 0.0], [0.0, 0.0, 7.806598]], "positions": [[1.380011, 1.382032, 7.718395], [4.142011, 1.379968, 0.088204], [1.381989, 4.144032, 7.718395], [4.143989, 4.141968, 0.088204], [0.123908, 0.000296, 1.95165], [2.638092, 2.762296, 1.95165], [1.380011, 1.382032, 3.991503], [4.142011, 1.379968, 3.815095], [1.381989, 4.144032, 3.991503], [4.143989, 4.141968, 3.815095], [5.400092, -0.000296, 5.854949], [2.885908, 2.761704, 5.854949], [0.0, -0.0, -0.0], [2.762, 2.762, -0.0], [0.0, -0.0, 3.903299], [2.762, 2.762, 3.903299], [2.764419, -0.000317, 1.95165], [-0.002419, 2.761683, 1.95165], [2.759581, 0.000317, 5.854949], [0.002419, 2.762317, 5.854949]]}}], "superlattice": {"thicknesses_A": {"CaZr₀.₂₅Sn₀.₇₅O₃": 22.1, "SrTiO₃": 25.4}, "atoms_held": [1, 3, 6, 8, 11, 14, 17, 20, 23, 26, 29, 31, 34, 36, 39, 42, 45, 48, 51, 53, 56, 59, 63, 66, 70, 73, 76, 79, 82, 85, 89, 92, 95, 98, 102, 105, 108, 111, 115, 118], "structure_before_relaxing_A": {"symbols": ["O", "O", "O", "O", "O", "O", "O", "O", "O", "O", "O", "O", "O", "O", "O", "O", "O", "O", "O", "O", "O", "O", "O", "O", "O", "O", "O", "O", "O", "O", "O", "O", "O", "Zr", "Zr", "Zr", "Sn", "Sn", "Sn", "Sn", "Sn", "Sn", "Sn", "Sn", "Ca", "Ca", "Ca", "Ca", "Ca", "Ca", "Ca", "Ca", "Ca", "Ca", "Ca", "O", "O", "O", "O", "O", "O", "O", "O", "O", "O", "O", "O", "O", "O", "O", "O", "O", "O", "O", "O", "O", "O", "O", "O", "O", "O", "O", "O", "O", "O", "O", "O", "O", "O", "O", "O", "O", "O", "O", "Ti", "Ti", "Ti", "Ti", "Ti", "Ti", "Ti", "Ti", "Ti", "Ti", "Ti", "Ti", "Ti", "Sr", "Sr", "Sr", "Sr", "Sr", "Sr", "Sr", "Sr", "Sr", "Sr", "Sr", "Sr", "Sr"], "cell": [[5.524, 0.0, 0.0], [0.0, 5.524, 0.0], [-0.041797, 0.100246, 47.444225]], "positions": [[1.048429, 1.793097, 47.018349], [1.075027, 1.729304, 7.60059], [1.059828, 1.765757, 15.627056], [3.800989, 1.123266, 8.437488], [3.78579, 1.159719, 16.463954], [1.666015, 4.537432, 47.033203], [1.692613, 4.473639, 7.615444], [1.677414, 4.510092, 15.64191], [4.418575, 3.867602, 8.452343], [4.403376, 3.904055, 16.478809], [0.534642, 0.198021, 2.02678], [0.519443, 0.234474, 10.053246], [0.504244, 0.270927, 18.079712], [2.191703, 2.9688, 2.015213], [2.176504, 3.005253, 10.041679], [2.161305, 3.041706, 18.068145], [1.087215, 1.678256, 4.455439], [1.072016, 1.714709, 12.481905], [1.056817, 1.751162, 20.508371], [3.848197, 1.122155, 3.565087], [3.832998, 1.158608, 11.591553], [3.817799, 1.195061, 19.618019], [1.660604, 4.438298, 4.461379], [1.645405, 4.474751, 12.487845], [1.630206, 4.511204, 20.514311], [4.421586, 3.882196, 3.571027], [4.406387, 3.918649, 11.597493], [4.391188, 3.955102, 19.623959], [4.974159, 5.362431, 5.999686], [4.95896, 5.398884, 14.026152], [3.317098, 2.591652, 6.011253], [3.301899, 2.628105, 14.037719], [3.2867, 2.664558, 22.064185], [0.0, 0.0, -0.0], [5.508801, 0.036453, 8.026466], [5.493602, 0.072906, 16.052932], [2.746801, 2.798453, 8.026466], [2.731602, 2.834906, 16.052932], [5.5164, 0.018226, 4.013233], [5.501201, 0.054679, 12.039699], [5.486002, 0.091132, 20.066165], [2.7544, 2.780226, 4.013233], [2.739201, 2.816679, 12.039699], [2.724002, 2.853132, 20.066165], [2.812979, 5.26416, 2.013002], [2.79778, 5.300613, 10.039468], [2.782581, 5.337066, 18.065934], [5.451249, 2.510789, 2.029083], [5.43605, 2.547242, 10.055549], [5.420851, 2.583695, 18.082015], [2.695822, 0.296293, 6.013464], [2.680623, 0.332746, 14.03993], [0.057552, 3.049664, 5.997384], [0.042353, 3.086117, 14.02385], [0.027154, 3.12257, 22.050316], [1.338214, 1.482278, 23.936228], [1.338214, 1.482278, 31.742826], [1.338214, 1.482278, 39.549424], [4.100214, 1.480214, 24.112635], [4.100214, 1.480214, 31.919233], [4.100214, 1.480214, 39.725831], [4.142011, 1.379968, 0.088204], [1.340192, 4.244278, 23.936228], [1.340192, 4.244278, 31.742826], [1.340192, 4.244278, 39.549424], [4.102192, 4.242214, 24.112635], [4.102192, 4.242214, 31.919233], [4.102192, 4.242214, 39.725831], [4.143989, 4.141968, 0.088204], [0.082111, 0.100542, 25.976081], [0.082111, 0.100542, 33.782679], [0.082111, 0.100542, 41.589277], [2.596295, 2.862542, 25.976081], [2.596295, 2.862542, 33.782679], [2.596295, 2.862542, 41.589277], [1.338214, 1.482278, 28.015934], [1.338214, 1.482278, 35.822532], [1.338214, 1.482278, 43.62913], [4.100214, 1.480214, 27.839526], [4.100214, 1.480214, 35.646124], [4.100214, 1.480214, 43.452722], [1.340192, 4.244278, 28.015934], [1.340192, 4.244278, 35.822532], [1.340192, 4.244278, 43.62913], [4.102192, 4.242214, 27.839526], [4.102192, 4.242214, 35.646124], [4.102192, 4.242214, 43.452722], [5.358295, 0.09995, 22.072782], [5.358295, 0.09995, 29.87938], [5.358295, 0.09995, 37.685978], [5.358295, 0.09995, 45.492576], [2.844111, 2.86195, 29.87938], [2.844111, 2.86195, 37.685978], [2.844111, 2.86195, 45.492576], [5.482203, 0.100246, 24.024431], [5.482203, 0.100246, 31.831029], [5.482203, 0.100246, 39.637627], [2.720203, 2.862246, 24.024431], [2.720203, 2.862246, 31.831029], [2.720203, 2.862246, 39.637627], [2.762, 2.762, -0.0], [5.482203, 0.100246, 27.92773], [5.482203, 0.100246, 35.734328], [5.482203, 0.100246, 43.540926], [2.720203, 2.862246, 27.92773], [2.720203, 2.862246, 35.734328], [2.720203, 2.862246, 43.540926], [2.722622, 0.099929, 25.976081], [2.722622, 0.099929, 33.782679], [2.722622, 0.099929, 41.589277], [5.479784, 2.861929, 25.976081], [5.479784, 2.861929, 33.782679], [5.479784, 2.861929, 41.589277], [2.717784, 0.100563, 22.072782], [2.717784, 0.100563, 29.87938], [2.717784, 0.100563, 37.685978], [2.717784, 0.100563, 45.492576], [5.484622, 2.862563, 29.87938], [5.484622, 2.862563, 37.685978], [-0.039378, 2.862563, 45.492576]]}, "structure_after_relaxing_A": {"symbols": ["O", "O", "O", "O", "O", "O", "O", "O", "O", "O", "O", "O", "O", "O", "O", "O", "O", "O", "O", "O", "O", "O", "O", "O", "O", "O", "O", "O", "O", "O", "O", "O", "O", "Zr", "Zr", "Zr", "Sn", "Sn", "Sn", "Sn", "Sn", "Sn", "Sn", "Sn", "Ca", "Ca", "Ca", "Ca", "Ca", "Ca", "Ca", "Ca", "Ca", "Ca", "Ca", "O", "O", "O", "O", "O", "O", "O", "O", "O", "O", "O", "O", "O", "O", "O", "O", "O", "O", "O", "O", "O", "O", "O", "O", "O", "O", "O", "O", "O", "O", "O", "O", "O", "O", "O", "O", "O", "O", "O", "Ti", "Ti", "Ti", "Ti", "Ti", "Ti", "Ti", "Ti", "Ti", "Ti", "Ti", "Ti", "Ti", "Sr", "Sr", "Sr", "Sr", "Sr", "Sr", "Sr", "Sr", "Sr", "Sr", "Sr", "Sr", "Sr"], "cell": [[5.524, 0.0, 0.0], [0.0, 5.524, 0.0], [-0.041797, 0.100246, 47.444225]], "positions": [[1.105089, 1.809626, 47.267142], [1.075027, 1.729304, 7.60059], [1.061812, 1.761382, 15.609883], [3.800989, 1.123266, 8.437488], [3.774812, 1.154811, 16.467405], [1.673219, 4.489355, 47.275685], [1.692613, 4.473639, 7.615444], [1.672915, 4.510212, 15.650109], [4.418575, 3.867602, 8.452343], [4.404116, 3.903277, 16.487087], [0.511511, 0.18189, 2.074682], [0.519443, 0.234474, 10.053246], [0.479991, 0.302475, 18.078124], [2.261526, 2.918658, 2.008811], [2.176504, 3.005253, 10.041679], [2.16657, 3.01552, 18.0547], [1.095225, 1.667778, 4.472243], [1.072016, 1.714709, 12.481905], [0.9916, 1.812971, 20.514145], [3.837501, 1.107389, 3.565629], [3.832998, 1.158608, 11.591553], [3.794403, 1.18927, 19.698174], [1.653764, 4.422728, 4.465342], [1.645405, 4.474751, 12.487845], [1.639206, 4.540796, 20.366038], [4.425307, 3.871658, 3.560326], [4.406387, 3.918649, 11.597493], [4.361771, 3.977583, 19.667477], [4.962865, 5.353274, 6.007686], [4.95896, 5.398884, 14.026152], [3.327233, 2.586525, 6.017235], [3.301899, 2.628105, 14.037719], [3.135781, 2.835532, 22.098286], [0.01503, -0.033972, 0.077376], [5.508801, 0.036453, 8.026466], [5.4871, 0.081874, 16.052825], [2.746801, 2.798453, 8.026466], [2.731216, 2.833975, 16.048484], [5.504275, 0.016485, 4.037299], [5.501201, 0.054679, 12.039699], [5.495384, 0.100371, 20.064175], [2.764179, 2.774038, 4.027124], [2.739201, 2.816679, 12.039699], [2.687367, 2.849755, 20.055556], [2.802814, 5.269438, 1.97015], [2.79778, 5.300613, 10.039468], [2.76691, 5.335587, 18.087963], [5.453273, 2.525637, 1.977082], [5.43605, 2.547242, 10.055549], [5.413801, 2.611257, 18.113302], [2.687881, 0.294152, 6.012315], [2.680623, 0.332746, 14.03993], [0.065081, 3.047271, 6.001238], [0.042353, 3.086117, 14.02385], [-0.018791, 3.06677, 22.220603], [1.214164, 1.581405, 23.817175], [1.338214, 1.482278, 31.742826], [1.374188, 1.431594, 39.534722], [4.013566, 1.377294, 24.202935], [4.100214, 1.480214, 31.919233], [4.138939, 1.50443, 39.732668], [3.841699, 1.187343, 0.349522], [1.422921, 4.296833, 23.871812], [1.340192, 4.244278, 31.742826], [1.300457, 4.195884, 39.532027], [4.178604, 4.148179, 24.235207], [4.102192, 4.242214, 31.919233], [4.065255, 4.269766, 39.730551], [4.343587, 3.854835, 0.358045], [0.15855, 0.110944, 25.973802], [0.082111, 0.100542, 33.782679], [0.114, 0.086057, 41.578031], [2.539327, 2.82992, 25.977424], [2.596295, 2.862542, 33.782679], [2.565216, 2.855936, 41.579512], [1.376475, 1.436243, 28.053957], [1.338214, 1.482278, 35.822532], [1.331124, 1.485984, 43.64521], [4.137887, 1.494395, 27.826125], [4.100214, 1.480214, 35.646124], [4.108329, 1.487309, 43.390257], [1.315895, 4.199597, 28.034252], [1.340192, 4.244278, 35.822532], [1.346944, 4.248774, 43.653533], [4.079527, 4.256514, 27.810042], [4.102192, 4.242214, 35.646124], [4.095798, 4.246109, 43.394511], [5.172143, -0.06069, 22.111968], [5.348322, 0.089515, 29.8786], [5.358295, 0.09995, 37.685978], [5.25573, 0.081535, 45.454495], [2.861233, 2.862997, 29.878932], [2.844111, 2.86195, 37.685978], [2.940192, 2.834734, 45.496957], [5.462165, 0.203229, 24.02038], [5.482203, 0.100246, 31.831029], [5.4855, 0.149561, 39.622975], [2.758701, 2.960399, 24.017183], [2.720203, 2.862246, 31.831029], [2.714375, 2.912863, 39.649028], [2.693482, 2.737341, 0.111809], [5.496681, 0.132341, 27.927907], [5.482203, 0.100246, 35.734328], [5.4726, 0.181972, 43.502713], [2.722122, 2.890137, 27.923968], [2.720203, 2.862246, 35.734328], [2.727477, 2.945756, 43.56796], [2.729398, 0.119446, 26.017582], [2.722622, 0.099929, 33.782679], [2.721195, 0.154274, 41.565852], [5.496747, 2.886692, 26.005097], [5.479784, 2.861929, 33.782679], [5.480197, 2.916948, 41.564555], [2.695181, 0.248072, 22.160805], [2.724314, 0.103036, 29.891011], [2.717784, 0.100563, 37.685978], [2.714285, 0.193652, 45.413065], [5.485993, 2.867379, 29.887685], [5.484622, 2.862563, 37.685978], [-0.050623, 2.934453, 45.404965]]}}, "run_times": ["r²SCAN relaxation of a strained layer in the DFT code, 2 runs (20 atoms): 106 to 118 s each on 16 vCPUs (Intel Xeon).", "r²SCAN bands and permittivity of a strained layer in the DFT code (20 atoms): 117 s on 16 vCPUs (Intel Xeon).", "r²SCAN, HSE06, dielectric-dependent hybrid and spin–orbit levels of a strained layer in the DFT code, 2 runs (20 atoms): 81 to 205 s each on 16 vCPUs (AMD EPYC).", "r²SCAN relaxation of a strained layer in the DFT code, 2 runs (20 atoms): 23 to 38 s each on 16 vCPUs (AMD EPYC).", "r²SCAN bands and permittivity of a strained layer in the DFT code (20 atoms): 263 s on 16 vCPUs (AMD EPYC).", "r²SCAN relaxation of the superlattice (120 atoms): 629 s on 16 vCPUs (Intel Xeon)."]}